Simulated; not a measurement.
{"formula": "InGa2Sb3", "space_group": "Cc", "property": "point defect", "of": {"defect": "Mg on In's site"}, "method": {"name": "DD-RSH-CAM supercell at one k-point, with the atoms held where r²SCAN+rVV10 left them after a search in PBEsol, and corrected for its size", "program": "VASP 6.6.1, with our DFT code for the band gap and the permittivities, and pydefect 0.10.1 for the correction", "known_error": "Four deep acceptors' levels were 0.4 to 1.2 eV deeper than measured."}, "notes": ["Those differ slightly, which adds to the error of any difference between the runs, and can by itself fail a check.", "Charges from +1 to −1 were calculated, in a supercell of 48 atoms whose images lie 11.7 Å apart. There, at one mean-value k-point, away from Γ, VASP relaxed seven defect structures with PBEsol, and then, with r²SCAN+rVV10, the best at each charge that the defect held. A relaxation stops, often at its first step in the second functional, once it is predicted to gain under 4 meV more in the first or 8 meV in the second, and that gain is counted. One that runs out of steps may have up to 50 meV left. The size correction (after Kumagai and Oba) uses a static permittivity of 14.4 to 15.1 by axis, from our DFT code's perturbation theory with r²SCAN. That functional gives this crystal a direct gap of only 0.32 eV, so the permittivity is a rough one, from a coarse k-mesh that avoids the points of high symmetry.", "Only the nearest neighbours are listed, so longer bonds may be left out.", "A shallow level's depth isn't the hybrid's own, since the model takes its mass and permittivity from the study in r²SCAN.", "The remaining notes are on the crystal's structure and ground state.", "The ground state's two gaps alone don't show whether spin–orbit coupling has inverted the bands.", "With spin–orbit coupling a gap in r²SCAN+rVV10 is usually too narrow, unless the bands are inverted, so it needn't be nearer the real one than the gap without."], "caution": "Some of these results are doubtful; see the notes after them.", "structure": {"cell": {"a": 7.64, "b": 13.249, "c": 7.629, "beta": 109.3}, "sites": [["In", "4a", 0, 0.0855, 0], ["Ga", "4a", 0.0002, 0.4168, -0.0002], ["Ga", "4a", 0.4995, 0.246, 0.9993], ["Sb", "4a", 0.3652, 0.4079, 0.1119], ["Sb", "4a", 0.3684, 0.2412, 0.6294], ["Sb", "4a", 0.3898, 0.0817, 0.1312]], "relaxed_in": "r²SCAN+rVV10", "starting_structure": "a calculated one from the Alexandria database"}, "values": {"host_band_gap_eV": 0.74, "stable_charges": [0, -1], "transition_levels": [{"charges": "0/-1", "above_valence_band_eV": 0.01, "below_conduction_band_eV": 0.72, "kind": "shallow acceptor"}]}, "ground_state": {"method": "r²SCAN+rVV10", "program": "our DFT code", "energy_above_hull_meV_per_atom": 7, "magnetic_order": "none"}, "notes_on_the_results": {"notes": ["VASP then ran DD-RSH-CAM on two of the defect's structures and on the perfect cell, with the atoms held. Those are the states that were stable in r²SCAN or might become so, and the hybrid hasn't tested any other charge. The valence-band top is the perfect cell's highest level, moved by r²SCAN's step from its k-point to the true top, and the gap of 0.7 eV is DD-RSH-CAM's by our DFT code. These values leave out spin–orbit coupling, which narrows the ground state's gap by 0.22 eV. DD-RSH-CAM's share of exact exchange falls from 100% at short range to 6% at long range, which is the inverse of the crystal's electronic permittivity, and is half way between at 0.4 Å.", "As the Fermi level rises through the gap, the defect's charge goes from 0 to −1. (0/−1) is shallow: no deeper state of its hole was found, and a hydrogen-like model with a calculated band mass of 0.24 free-electron masses binds it by roughly 0.015 eV. No positive state was found to be stable in the gap.", "Counting from the valence-band top, the study from r²SCAN+rVV10's energies, in HSE06's gap of 0.6 eV, has (0/−1) shallow, about 0.015 eV from the valence-band top by a hydrogen-like model.", "At a charge of −1, it has 4 Sb at 2.76 Å, where In had 4 Sb at 2.81 Å.", "In DD-RSH-CAM some of the charge is in a band at a charge of 0, so that state is left out.", "These further numbers aren't settled. A state at a charge of 0 isn't counted, since some of the charge is in a band. If it is counted, then by DD-RSH-CAM's own states, at 0 and −1, (0/−1) lies 0.15 eV above the valence-band top. The energy of so spread a hole depends on the cell. At its one k-point, the perfect crystal's highest filled level lies 0.13 eV below the valence-band top, and the hole gains up to 0.11 eV by exchange with itself.", "The remaining notes are on the crystal's structure and ground state.", "In r²SCAN+rVV10, a gap as narrow as this crystal's is often half the real one, or less."]}, "run_times": {"this_property": ["Our DFT code, r²SCAN DFPT permittivity and Born charges with their ground state (12 atoms, 5×5×5 k-mesh, further k-points of its own for the field's response): 4.3 min on 16 vCPUs (AMD EPYC).", "Our DFT code, RPA@r²SCAN dielectric matrix at one q-point with its ground state (12 atoms, 1 k-point, 1,520 empty bands, 150 eV screening cutoff): 33 s on 16 vCPUs (AMD EPYC).", "Our DFT code, DD-RSH-CAM single point (12 atoms, 36 k-points): 4.0 min on 16 vCPUs (AMD EPYC).", "Our DFT code, DD-RSH-CAM's screened stand-in single point with band energies (12 atoms, 36 k-points, bands at 1 k-point): 4.6 min on 16 vCPUs (AMD EPYC).", "Our DFT code, r²SCAN single point, 2 runs (12 atoms): 6 s (3×3×3 k-mesh) and 38 s (5×5×5 k-mesh) on 4 vCPUs.", "Our DFT code, r²SCAN single point with band energies, 4 runs (12 atoms, 4×4×4 k-mesh): from 13 s (bands at 4 k-points) to 68 s (bands at 94 k-points) on 4 vCPUs, summing to 1.9 min.", "Our DFT code, HSE06 single point with band energies (12 atoms, 36 k-points, bands at 1 k-point): 3.6 min on 16 vCPUs (Intel Xeon).", "Our DFT code, r²SCAN DFPT permittivity and Born charges with their ground state (12 atoms, 3×3×3 k-mesh): 8.5 min on 4 vCPUs (AMD EPYC 9R45).", "Our DFT code, r²SCAN DFPT Γ-point phonons with their ground state (12 atoms, 3×3×3 k-mesh): 3.0 min on one H100 GPU.", "pydefect, finite-size charge corrections, 7 runs: 2 to 3 s each on 4 vCPUs (AMD EPYC), summing to 15 s.", "Its runs, timed or not, include those on the perfect crystal, and the semilocal search for the defect's structures."]}}